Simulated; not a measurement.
{"formula": "NaBaInSe3", "space_group": "Cmcm", "property": "band gap", "method": {"name": "HSE06, without phonons or spin–orbit coupling, but for the values that name the coupling", "program": "dft", "known_error": "In our tests on 150 semiconductors to which it gave 1 to 4 eV, HSE06 missed the measured gap by 0.3 eV on average, and was up to about 1 eV too narrow in ionic ones."}, "notes": ["In our tests on 16 gaps under 4 eV, HSE06 with the coupling was 0.2 eV narrower than measured on average, and it can be 1 eV narrower in an ionic crystal."], "values": {"band_gap_eV": 1.99, "gap_type": "direct", "valence_top_at": "Γ", "conduction_bottom_at": "Γ", "least_direct_gap_eV": 1.99, "band_gap_with_spin_orbit_eV": 1.89}, "structure": {"cell": {"a": 4.307, "b": 14.591, "c": 10.886}, "sites": [["Na", "4a", 0, 0, 0], ["Ba", "4c", 0, 0.2545, 0.25], ["In", "4c", 0, 0.537, 0.25], ["Se", "4c", 0, 0.9283, 0.25], ["Se", "8f", 0, 0.3563, 0.5659]], "relaxed_in": "r²SCAN+rVV10", "starting_structure": "a calculated one from the Alexandria database"}, "ground_state": {"method": "r²SCAN+rVV10", "program": "dft", "energy_above_hull_meV_per_atom": 43, "band_gap_eV": 1.55, "magnetic_order": "none"}, "notes_on_the_results": {"notes": ["The gap with spin–orbit coupling is HSE06's, less the 0.10 eV that the coupling takes from the gap in r²SCAN on this structure."]}, "run_times": {"this_property": ["HSE06 single point (12 atoms, 48 k-points): 13 s on 16 vCPUs (AMD EPYC).", "r²SCAN single point, 2 runs (12 atoms): 18 s (120 k-points) and 19 s (48 k-points) on 4 vCPUs (Intel Xeon).", "r²SCAN single point with band energies (12 atoms, 48 k-points, bands at 52 k-points): 10 s on 16 vCPUs (Intel Xeon).", "r²SCAN single point with band energies, 2 runs (12 atoms, 48 k-points): 13 s (bands at 9 k-points) and 21 s (bands at 7 k-points) on 4 vCPUs (Intel Xeon).", "r²SCAN+SOC single point with band energies (12 atoms, 48 k-points, with a search for the band edges over many further k-points): 9 s on 16 vCPUs (AMD EPYC).", "Together these used 13 vCPU-minutes.", "Of these, the runs added for a study of the band edges with spin–orbit coupling (methods run: r²SCAN, r²SCAN+SOC) used 9.8 vCPU-minutes.", "A calculation may also rest on runs that weren't added for it."]}}